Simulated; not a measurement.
{"formula": "MnBe12", "space_group": "I4/mmm", "property": "Bader charges", "method": {"name": "r²SCAN, with Bader's analysis of the density", "program": "our DFT code", "known_error": "In our tests on over 100 crystals, our DFT code's and VASP's mean charges of an element differed by 0.01 e in the median, and by about 0.3 e at most, in perchlorates, where our DFT code's match a calculation with all the electrons."}, "notes": ["Sites are numbered by element in the order of the structure's list, and are given only where an element's atoms differ by 0.05 e or more.", "A Bader charge is not an oxidation state: in a salt it's usually smaller, and in an alloy it also counts how the atoms share the space.", "Our own script averages the atoms' charges, and gives any maximum of the density on a bond between two like atoms of a non-metal or metalloid to those atoms.", "Electrons between the atoms, as in an electride, count as an atom's unless the density has a maximum there.", "The remaining notes are on the crystal's structure and ground state.", "r²SCAN can give a metal moments that are too large, or that the real one lacks, and can choose the wrong order."], "values": {"mean_charges_e": {"Mn": 0.19, "Be": 1.12}, "charges_of_unlike_sites_e": {"Be1": 1.17, "Be2": 1.04, "Be3": 1.15}, "mean_basin_volumes_Å3": {"Mn": 12.8, "Be": 3.7}, "electrons_outside_the_atoms_per_formula_unit": 13.63}, "structure": {"cell": {"a": 7.211, "c": 4.114}, "sites": [["Mn", "2a", 0, 0, 0], ["Be", "8f", 0.25, 0.25, 0.25], ["Be", "8i", 0.3482, 0, 0], ["Be", "8j", 0.2857, 0.5, 0]], "relaxed_in": "r²SCAN", "starting_structure": "a calculated one from the Materials Project"}, "ground_state": {"method": "r²SCAN", "program": "our DFT code", "energy_above_hull_meV_per_atom": 9, "magnetic_order": "ferromagnetic"}, "notes_on_the_results": {"notes": ["The density has maxima away from the nuclei, whose 13.63 electrons per formula unit belong to no atom.", "The basins leave out 47% of the cell, where the density is under 0.001 electrons per bohr³ or belongs to no atom."]}, "run_times": {"this_property": ["Our DFT code, r²SCAN single point with Bader charges (13 atoms, 864 k-points, spin-polarised): 32 s on 16 vCPUs (AMD EPYC)."]}}